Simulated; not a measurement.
{"formula": "Si", "space_group": "Fd-3m", "property": "a dopant's or impurity's charge states, levels and formation energy", "of": {"defect": "Mo on Si's site"}, "series": ["Guests on Si's site in Si (Fd-3m)", "Mo on Si's site in different crystals"], "results": {"r²SCAN": {"method": {"name": "r²SCAN supercell at one k-point, searched from several starting structures in PBEsol, corrected for its size, and set against HSE06's band edges, with the energies of the states that are stable or nearly so from a larger supercell of 128 atoms at four k-points", "program": "VASP 6.6.1 for the supercells and the alignment of the band edges, and our DFT code for the host's permittivities, gap in HSE06 and competing phases, with our own scripts for the search, the relaxations and the size correction", "known_error": "As it's run here, against 33 measured levels of 4d and 5d metals on a site (21 in Si or Ge), this method was 0.18 eV off on average, or 14% of the gap (35% at worst), and mostly too high, where guessing mid-gap is 26% off. Any that it didn't find in the gap (5) count as at its edge. That passed our mark. The tests of the method as it's run here weren't blind: the calculation, and our rules for which values count, were refined after results on those cases had been seen, though nothing was fitted to them. Formation energies were checked only for 8 interstitial 3d metals in Si, and were 0.43 eV (16%) from measured ones on average, and mostly too low.", "formation_energies": "They are VASP's, all lowered by 0.02 eV, which is our DFT code's difference from it on single points at a charge of 0, each with its own elements. That is because VASP's PAW files here are lighter."}, "values": {"host_band_gap_in_HSE06_eV": 1.14, "stable_charges": [0, -1], "further_charges_may_be_stable": true, "transition_levels": [{"charges": "0/-1", "above_valence_band_eV": 1.12, "below_conduction_band_eV": 0.02}], "formation_energy_with_fermi_level_at_valence_band_top_eV": {"+2": 5.12, "+1": 4.62, "0": 4.26, "-1": 5.38, "-2": 6.9}, "formation_energy_with_fermi_level_in_mid_gap_eV": 4.26, "growth_for_these_energies": {"favours_the_defect": "most", "chemical_potentials_from_elements_at_0_K_eV": {"Mo": -1.41, "Si": 0.0}, "in_equilibrium_with": ["solid MoSi₂ from the Materials Project"]}, "unpaired_electrons": {"0": 2, "-1": 1}}, "bader_charges": {"method": "Bader's partition of r²SCAN's density in our DFT code, on VASP's structures and spins, in units of e. They are usually much smaller than formal charges.", "doubt": "For this defect, or for many in silicon, our DFT code warned of the partition, or left some electrons in basins without a nucleus. So all these charges may be far off.", "by_the_cell's_charge": {"0": {"guest": 0.27, "atom_that_it_replaces": 0.0, "nearest_neighbours": [{"element": "Si", "count": 4, "mean_charge": -0.02, "in_the_perfect_crystal": 0.0}]}, "−1": {"guest": 0.15, "atom_that_it_replaces": 0.0, "nearest_neighbours": [{"element": "Si", "count": 4, "mean_charge": 0.11, "in_the_perfect_crystal": 0.0}]}}}, "second_code": {"method": "Our DFT code repeated the stable states in r²SCAN as single points on VASP's structures and spins, with its own PAW files and its own energies of the elements. It then searched each for a lower electronic state, with the spin free and the atoms held. The structures, the band edges, any change in a larger supercell and any hydrogen-like estimate are taken from the first calculation, so those aren't checked.", "levels_above_valence_band": {"(0/−1)": {"VASP_eV": 1.12, "dft_eV": 1.11, "difference_as_percent_of_the_gap": -0.4}}, "formation_energy_from_the_elements_in_mid_gap": {"VASP_eV": 2.86, "dft_eV": 2.84, "difference_as_percent": -0.6}, "search_by_charge": {"0": "It found no state more than 0.05 eV lower.", "−1": "It found no state more than 0.05 eV lower."}}}, "HSE06": {"method": {"name": "HSE06 supercell at one k-point, with the atoms relaxed from where r²SCAN left them after a search in PBEsol, and corrected for its size, with r²SCAN's changes of energy in a larger supercell of 128 atoms at four k-points", "program": "Our DFT code, after the semilocal runs in VASP 6.6.1, with our own scripts for the search, the relaxations and the size correction", "known_error": "As it's run here, against 33 measured levels of 4d and 5d metals on a site (21 in Si or Ge), this method was 0.12 eV off on average, or 10% of the gap (32% at worst), and mostly too high, where guessing mid-gap is 26% off. Any that it didn't find in the gap (6) count as at its edge. That passed our mark. The tests of the method as it's run here weren't blind: the calculation, and our rules for which values count, were refined after results on those cases had been seen, though nothing was fitted to them."}, "values": {"host_band_gap_eV": 1.14, "stable_charges": [0, -1], "transition_levels": [{"charges": "0/-1", "above_valence_band_eV": 1.1, "below_conduction_band_eV": 0.04}]}}, "DD-RSH-CAM": {"method": {"name": "DD-RSH-CAM supercell at one k-point, with the atoms relaxed from where r²SCAN left them after a search in PBEsol, and corrected for its size, with r²SCAN's changes of energy in a larger supercell of 128 atoms at four k-points", "program": "Our DFT code, after the semilocal runs in VASP 6.6.1, with our own scripts for the search, the relaxations and the size correction", "known_error": "As it's run here, against 31 measured levels of 4d and 5d metals on a site (21 in Si or Ge), this method was 0.17 eV off on average, or 13% of the gap (32% at worst), and mostly too high, where guessing mid-gap is 25% off. Any that it didn't find in the gap (6) count as at its edge. That passed our mark. It gave no value for 2 more. The tests of the method as it's run here weren't blind: the calculation, and our rules for which values count, were refined after results on those cases had been seen, though nothing was fitted to them."}, "values": {"host_band_gap_eV": 1.09, "stable_charges": [0], "transition_levels": []}}}, "formation_energy_from_the_elements_in_mid_gap": {"about": "The guest comes from its element at 0 K, and any atom that it replaces returns to its own, so no compound limits their chemical potentials. The Fermi level is in the middle of HSE06's gap, and each method has its own lowest charge there. The elements have r²SCAN's structures and magnetic orders in each method, but for weak moments and moves worth under 0.05 eV, and any change that r²SCAN found in a larger supercell is added in each. Unless it's noted otherwise, the r²SCAN and rev-vdW-DF2 values are VASP's, shifted by our DFT code's difference from it on single points in r²SCAN. The HSE06 value comes from the same code and supercells as its levels, with no dispersion forces. The rev-vdW-DF2 value comes from single points in VASP on r²SCAN's structures and spins, at each charge within 0.5 eV of the lowest in r²SCAN. HSE06's and rev-vdW-DF2's formation energies haven't been checked against measurements. HSE06's value rests on elemental Mo, and a hybrid is poorly suited to a metal with partly filled d bands.", "r²SCAN": {"program": "VASP, shifted towards our DFT code", "charge": 0, "energy_eV": 2.84}, "HSE06": {"program": "our DFT code", "charge": 0, "energy_eV": 3.0, "by_charge_with_fermi_level_at_valence_band_top_eV": {"0": 3.0, "−1": 4.09}}, "rev-vdW-DF2": {"program": "VASP, shifted towards our DFT code", "charge": 0, "energy_eV": 3.19}, "agreement": {"on_the_sign": "they agree", "spread_eV": 0.35, "spread_as_percent_of_the_mean_size": 12}}, "explaining_quantities": {"about": "These are for the first supercell, and the charges that came out stable, except those whose energy is only an estimate. Each functional relaxes from the last one's structure, and stops once it's predicted to gain under 8 meV more (16 in r²SCAN, after its first step), so distances may be a few hundredths of an Å off its own minimum, or still the last one's. One k-point can split bonds that should be equal, by as much as 6% for a soft centre in a narrow gap, and so a splitting of that size doesn't show a real distortion. A guest's move off its site may be false too. Orbitals are Kohn–Sham ones at the supercell's one k-point, which misses the band edges, and count from that functional's own valence-band top with no correction for the cell's charge, so they aren't transition levels. The nearest atoms needn't all be bonded.", "host_band_edges_on_r²SCAN's_structure_with_the_mean_potentials_aligned": {"r²SCAN": {"valence_band_top_eV": 0.0, "conduction_band_bottom_eV": 0.79}, "HSE06": {"valence_band_top_eV": -0.26, "conduction_band_bottom_eV": 0.88}}, "host_static_permittivity_in_r²SCAN_principal_values": [11.7, 11.7, 11.7], "r²SCAN": {"moments_and_shares": "within VASP's atomic spheres", "nearest_atoms_of_the_replaced_atom_Å": {"Si": [2.35, 2.35, 2.36, 2.36]}, "by_charge": {"0": {"nearest_atoms_Å": {"Si": [2.44, 2.44, 2.46, 2.47]}, "largest_move_of_a_host_atom_Å": 0.16, "the_cell's_moment_μB": 2, "moment_on_the_guest_μB": 1.66, "highest_filled_orbital": {"eV": -0.27, "percent_on_the_guest": 12}, "lowest_empty_orbital": {"eV": 0.97, "percent_on_the_guest": 78}}, "-1": {"nearest_atoms_Å": {"Si": [2.39, 2.39, 2.42, 2.43]}, "guest_off_its_site_Å": 0.1, "largest_move_of_a_host_atom_Å": 0.1, "the_cell's_moment_μB": 1, "moment_on_the_guest_μB": 0.85, "highest_filled_orbital": {"eV": 0.65, "percent_on_the_guest": 81}, "lowest_empty_orbital": {"eV": 1.06, "percent_on_the_guest": 67}}}}, "HSE06": {"moments_and_shares": "Hirshfeld's and Voronoi's, in our DFT code", "nearest_atoms_of_the_replaced_atom_Å": {"Si": [2.35, 2.35, 2.36, 2.36]}, "by_charge": {"0": {"nearest_atoms_Å": {"Si": [2.42, 2.42, 2.45, 2.46]}, "largest_move_of_a_host_atom_Å": 0.15, "the_cell's_moment_μB": 2, "moment_on_the_guest_μB": 1.71, "highest_filled_orbital": {"eV": -0.34, "percent_on_the_guest": 5}, "lowest_empty_orbital": {"eV": 1.47, "percent_on_the_guest": 35}}, "-1": {"nearest_atoms_Å": {"Si": [2.37, 2.37, 2.41, 2.41]}, "guest_off_its_site_Å": 0.11, "largest_move_of_a_host_atom_Å": 0.09, "the_cell's_moment_μB": 1, "moment_on_the_guest_μB": 0.85, "highest_filled_orbital": {"eV": 0.46, "percent_on_the_guest": 52}, "lowest_empty_orbital": {"eV": 1.53, "percent_on_the_guest": 19}}}}, "DD-RSH-CAM": {"moments_and_shares": "Hirshfeld's and Voronoi's, in our DFT code", "nearest_atoms_of_the_replaced_atom_Å": {"Si": [2.35, 2.35, 2.36, 2.36]}, "by_charge": {"0": {"nearest_atoms_Å": {"Si": [2.42, 2.42, 2.45, 2.46]}, "largest_move_of_a_host_atom_Å": 0.15, "the_cell's_moment_μB": 2, "moment_on_the_guest_μB": 1.78, "highest_filled_orbital": {"eV": -0.32, "percent_on_the_guest": 5}, "lowest_empty_orbital": {"eV": 1.46, "percent_on_the_guest": 22}}}}}, "structure": {"host": {"relaxed_in": "r²SCAN", "relaxed_by": "our DFT code", "origin_choice": 2, "cell": {"a": 5.444}, "sites": [["Si", "8a", 0.125, 0.125, 0.125]], "starting_structure": "a measured one from the Crystallography Open Database"}, "defect_in_r²SCAN": {"supercell_vectors_Å": [[8.167, -8.167, 0.0], [8.167, 0.0, 8.167], [0.0, -8.167, 8.167]], "the_16_nearest_atoms_from_the_guest_by_charge_Å": {"0": [["Si", 1.48, -1.43, 1.31], ["Si", -1.43, 1.48, 1.31], ["Si", -1.35, -1.35, -1.56], ["Si", 1.37, 1.38, -1.53], ["Si", 0.01, -2.73, 2.61], ["Si", -2.73, 0.01, 2.61], ["Si", 2.77, 0.04, 2.61], ["Si", 0.04, 2.78, 2.61], ["Si", -2.71, -2.7, -0.16], ["Si", 2.76, -2.72, -0.16], ["Si", 2.74, 2.74, -0.16], ["Si", -2.72, 2.76, -0.16], ["Si", -2.7, 0.04, -2.87], ["Si", 0.04, -2.7, -2.87], ["Si", 2.74, 0.02, -2.86], ["Si", 0.01, 2.74, -2.86]], "-1": [["Si", -1.42, 1.42, 1.29], ["Si", 1.41, -1.42, 1.3], ["Si", -1.37, -1.34, -1.48], ["Si", 1.36, 1.36, -1.48], ["Si", 2.72, 0.0, 2.64], ["Si", -2.74, 0.01, 2.64], ["Si", -0.02, 2.74, 2.64], ["Si", 0.0, -2.74, 2.65], ["Si", -2.72, -2.71, -0.11], ["Si", 2.71, 2.73, -0.12], ["Si", 2.72, -2.73, -0.12], ["Si", -2.74, 2.73, -0.12], ["Si", -0.02, -2.71, -2.82], ["Si", 0.0, 2.71, -2.82], ["Si", 2.71, 0.01, -2.83], ["Si", -2.73, 0.0, -2.82]]}}}, "notes": {"on all the methods": ["Charges from +2 to −2 were calculated, in a supercell of 54 atoms whose images lie 11.5 Å apart. There, at one mean-value k-point, away from Γ, VASP relaxed 59 defect structures with PBEsol, and then, with r²SCAN, the best at each charge that the defect held. A relaxation stops, often at its first step in the second functional, once it is predicted to gain under 4 meV more in the first or 8 meV in the second (16 after its first step), and that gain is counted. One that runs out of steps may have up to 50 meV left. The size correction (after Kumagai and Oba) uses a static permittivity of 11.7. Of the structures in PBEsol, 32 began from random distortions, at charges of +1, 0, −1 and −2, and five of these came to no usable end. Where PBEsol left other forms near the best there, the lowest few were relaxed in r²SCAN too. Next, six in PBEsol began from the best structure of a nearby charge. Of the forms from PBEsol, the best with the guest on its site was also relaxed in r²SCAN, however high it lay, at +1. That stage found no clearly lower state that is counted.", "Only the nearest neighbours are listed, so longer bonds may be left out.", "Every value leaves out spin–orbit coupling, which in r²SCAN narrows the host's gap by 0.02 eV (2%).", "The host was relaxed with its symmetry kept. On a coarser k-mesh that both codes took, VASP's gap with the supercell's PAW files differs from our DFT code's in HSE06 by +0.010 eV (+0.9%), and in DD-RSH-CAM by +0.034 eV (+3.1%).", "DD-RSH-CAM's share of exact exchange comes from the electronic permittivity in r²SCAN, and wasn't made self-consistent. Fitted to the screening in the random-phase approximation on r²SCAN's bands, its inverse range is 1.23 Å⁻¹.", "The search can still miss a lower structure. In 91 settled defects of a random sample, twelve further random starting structures at each charge that they held lowered the least energy at some Fermi level by over 0.1 eV in 11, in r²SCAN's first supercell. The median of those falls was 0.4 eV (17% of the gap), and the largest 1.9 eV. Counting unstable charges too, 27 of 424 states fell by over 0.1 eV. This record's values include no such further random structures.", "To scale any error here, 0.1 eV is 8.8% of this crystal's gap in HSE06. The tests and other runs of ours that the methods' notes cite mostly used earlier builds of the programs."], "on r²SCAN": ["Aligned by the mean electrostatic potential, HSE06's valence-band top lies 0.26 eV below r²SCAN's, and its conduction-band bottom 0.09 eV above r²SCAN's, whose gap is 0.79 eV with the supercell's settings. Unless it is said below, a deep level stays put while those edges move, so its depth changes by that edge's shift.", "With r²SCAN, VASP also relaxed the states that are stable or nearly so in a larger supercell, of 128 atoms whose images lie 15.4 Å apart, and corrected them likewise. That changed their energies by +0.18 eV at +2, +0.10 eV at 0 and +0.03 eV at −1. In that cell they and the perfect crystal were last relaxed with four k-points in place of one, which by itself changed their energies by up to 0.17 eV. The results include those changes, while the structures are the first cell's. Any other charge takes the change of the nearest one that was repeated. Counting from the valence-band top, the first cell alone gave no level in the gap. A still larger cell might move the formation energy by up to as much again, either way.", "No positive state was found to be stable in the gap (though the crossing (+1/0) lies only 0.36 eV inside the valence band).", "At a charge of 0, with two unpaired electrons and 86% of the atoms' spin on one Mo, it has 4 Si at 2.44 to 2.47 Å, where Si had 4 Si at 2.36 Å. At a charge of −1, with one unpaired electron and 85% of the atoms' spin on one Mo, it has 4 Si at 2.39 to 2.43 Å, where Si had 4 Si at 2.36 Å.", "Where Mo has a partly filled d or f shell, its levels are less sure, since r²SCAN misplaces such a shell. At a charge of +1 a state with three unpaired electrons lay lowest in PBEsol, but had some of its charge in a band. So the one that was kept, with one unpaired electron, may be an excited state, and that charge more stable than it seems.", "At a charge of −2, where it isn't stable, the last carriers may be the band's own, which only so small a cell holds near the defect. The level (0/−1) lies inside r²SCAN's own conduction band, and would leave the gap if it moved with that edge to HSE06's. The level (0/−1) lies so near the conduction-band bottom that the charge −1 may not be stable.", "The chemical potentials rest on energies at 0 K in r²SCAN, by our DFT code, of the elements, the host and any competing phases, each relaxed within its symmetry and searched for lower magnetic states in small cells. Those phases were picked from lists of known and predicted crystals by earlier calculations and learned potentials' estimates, so one may have been missed. Unmeasured cells that seem to be only the host with a little of the guest weren't counted."], "on HSE06": ["Our DFT code then relaxed the perfect cell and six of the defect's structures in HSE06, on the same lattice. The perfect cell's atoms hardly moved. The valence-band top is the perfect cell's highest level, moved by HSE06's step from its k-point to the true top, and the gap of 1.1 eV is HSE06's by our DFT code.", "At each structure's end our DFT code searched for a lower electronic state, with the net spin free. The atoms were held in that search, so it can miss a state that is lower only once they have moved. For the states that count it found none more than 0.03 eV lower.", "With r²SCAN, VASP also relaxed the states that are stable or nearly so in a larger supercell, of 128 atoms whose images lie 15.4 Å apart, and corrected them likewise. That changed their energies by +0.18 eV at +2, +0.10 eV at 0 and +0.03 eV at −1. In that cell they and the perfect crystal were last relaxed with four k-points in place of one, which by itself changed their energies by up to 0.17 eV. HSE06 wasn't run in that cell, and its energies at those charges are given the same changes. Any other charge takes the change of the nearest one that was repeated.", "As the Fermi level rises through the gap, the defect's charge goes from 0 to −1. (0/−1) lies 1.10 eV above the valence-band top and 0.04 eV below the conduction-band bottom. No positive state was found to be stable in the gap (though the crossing (+1/0) lies only 0.46 eV inside the valence band).", "Counting from the valence-band top, the study from r²SCAN's energies, in the same gap, has (0/−1) at 1.12 eV.", "At a charge of 0, with two unpaired electrons and 85% of the atoms' spin on one Mo, it has 4 Si at 2.42 to 2.46 Å, where Si had 4 Si at 2.36 Å. At a charge of −1, with one unpaired electron and 81% of the atoms' spin on one Mo, it has 4 Si at 2.37 to 2.41 Å, where Si had 4 Si at 2.36 Å.", "The defect's own relaxation in HSE06 gained 0.02 eV at +2, 0.01 eV at +1, 0.00 eV at 0, 0.00 eV at −1 and 0.00 eV at −2.", "Where Mo has a partly filled d or f shell, its levels are less sure, since its starting structures and spins come from semilocal functionals, and a hybrid too can misplace such a shell.", "The level (0/−1) lies so near the conduction-band bottom that the charge −1 may not be stable."], "on DD-RSH-CAM": ["Our DFT code then relaxed the perfect cell and six of the defect's structures in DD-RSH-CAM, on the same lattice. The perfect cell's atoms hardly moved. The valence-band top is the perfect cell's highest level, moved by DD-RSH-CAM's step from its k-point to the true top, and the gap of 1.1 eV is DD-RSH-CAM's by our DFT code. DD-RSH-CAM's share of exact exchange falls from 100% at short range to 8% at long range, which is the inverse of the crystal's electronic permittivity, and is half way between at 0.4 Å.", "At each structure's end our DFT code searched for a lower electronic state, with the net spin free. The atoms were held in that search, so it can miss a state that is lower only once they have moved. For the states that count it found none more than 0.03 eV lower.", "With r²SCAN, VASP also relaxed the states that are stable or nearly so in a larger supercell, of 128 atoms whose images lie 15.4 Å apart, and corrected them likewise. That changed their energies by +0.18 eV at +2, +0.10 eV at 0 and +0.03 eV at −1. In that cell they and the perfect crystal were last relaxed with four k-points in place of one, which by itself changed their energies by up to 0.17 eV. DD-RSH-CAM wasn't run in that cell, and its energies at those charges are given the same changes. Any other charge takes the change of the nearest one that was repeated.", "The defect is neutral at every Fermi level, with no level found in the gap. No positive state was found to be stable in the gap (though the crossing (+1/0) lies only 0.49 eV inside the valence band). No negative state was found to be stable in the gap (though the crossing (0/−1) lies only 0.04 eV inside the conduction band).", "Counting from the valence-band top, the study from r²SCAN's energies, in HSE06's gap of 1.1 eV, has (0/−1) at 1.12 eV. That puts (0/−1) 0.02 eV below HSE06's conduction-band bottom.", "At a charge of 0, with two unpaired electrons and 87% of the atoms' spin on one Mo, it has 4 Si at 2.42 to 2.46 Å, where Si had 4 Si at 2.36 Å.", "The defect's own relaxation in DD-RSH-CAM gained 0.02 eV at +2, 0.01 eV at +1, 0.01 eV at 0, 0.01 eV at −1 and 0.00 eV at −2.", "Where Mo has a partly filled d or f shell, its levels are less sure, since its starting structures and spins come from semilocal functionals, and a hybrid too can misplace such a shell."]}, "run_times": ["HSE06 single point, with a search for lower states, in our DFT code (54 atoms): 11 s on one H100.", "HSE06 relaxation, with a search for lower states, in our DFT code (54 atoms): 17 s on one H200.", "HSE06 band edges of the host in our DFT code (2 atoms): 4 s on 16 vCPUs (AMD EPYC).", "HSE06 relaxation, with a search for lower states, in our DFT code, 6 runs (54 atoms): 227 to 480 s each on 8 vCPUs (AMD EPYC, Intel Xeon).", "DD-RSH-CAM single point, with a search for lower states, in our DFT code (54 atoms): 16 s on one H100.", "DD-RSH-CAM relaxation, with a search for lower states, in our DFT code (54 atoms): 11 s on one H100.", "DD-RSH-CAM band edges of the host in our DFT code (2 atoms): 5 s on 16 vCPUs (AMD EPYC).", "DD-RSH-CAM relaxation, with a search for lower states, in our DFT code, 6 runs (54 atoms): 232 to 547 s each on 8 vCPUs (AMD EPYC, Intel Xeon).", "HSE06 single point of a reference in our DFT code, 2 runs (1 to 2 atoms): 7 to 11 s each on 8 vCPUs (AMD EPYC).", "r²SCAN single point, with a search for lower states, in our DFT code, 3 runs (54 atoms): 22 to 128 s each on 8 vCPUs (AMD EPYC).", "r²SCAN single point of a reference in our DFT code, 2 runs (1 to 2 atoms): 3 to 4 s each on 8 vCPUs (AMD EPYC)."]}